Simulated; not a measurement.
{"formula": "Hf3RhO", "space_group": "Cmcm", "property": "optical response and colour of a metal", "method": {"name": "r²SCAN", "program": "dft", "known_error": "In our tests on 21 metals, its reflectance near 633 nm missed the measured one by 4 percentage points in the median, but by 19 to 28 in copper, TiN and AuAl₂, and in an earlier test by 38 in VN."}, "notes": ["The spectrum is that of independent particles, without local fields or spin–orbit coupling. The free electrons' damping isn't calculated, but taken as 0.1 eV. The transitions between bands are smeared by 0.1 eV, and their lifetimes, which would smooth peaks and dips, are left out.", "A reflectance is a flat surface's at normal incidence, and the colour is that of its mirror reflection in daylight. They and ε are means over polarisations. The film is free-standing and has that mean ε, and the sunlight is AM1.5G. The sphere is far smaller than the wavelength, and a value for a range is a mean over photon energy.", "The lowest plasmon is taken as the first energy at which ε₁ rises through zero with an ε₂ under 2, or under 5 if that zero is sharp. The strongest peak of energy loss can lie far higher. Over 8 eV ε₁ often grazes zero, so the plasmon can be many eV wide, and another zero could have counted. Its energy hasn't been tested against measurement."], "structure": {"cell": {"a": 3.312, "b": 11.107, "c": 8.822}, "sites": [["Hf", "4c", 0, 0.0565, 0.25], ["Hf", "8f", 0, 0.3639, 0.059], ["Rh", "4c", 0, 0.7516, 0.25], ["O", "4a", 0, 0, 0]], "relaxed_in": "r²SCAN", "starting_structure": "a calculated one from the Alexandria database"}, "values": {"unscreened_plasma_energy_of_free_electrons_eV": 3.6, "least_unscreened_plasma_energy_over_polarisations_eV": 2.76, "polarisation_of_plasmon_and_onset": "along a", "lowest_plasmon_eV": 14.48, "interband_onset_eV": null, "reflectance_percent": {"450 nm": 47, "550 nm": 49, "633 nm": 52, "650 nm": 52}, "permittivity_at_633_nm": {"ε1": 0.11, "ε2": 17}, "interband_ε2": {"0.5 eV": 48, "0.75 eV": 39, "1 eV": 36, "1.25 eV": 25, "1.5 eV": 25, "2 eV": 17, "3 eV": 11, "5 eV": 9.2}, "colour_CIELAB": {"L*": 76, "a*": 1, "b*": 3, "C*": 3}, "sunlight_absorbed_by_an_opaque_piece_percent": 45, "daylight_through_a_10_nm_film_percent": 28, "width_of_hyperbolic_range_eV": 0.0, "absorption_of_a_small_sphere_in_water_um2_per_um3": {"400 to 700 nm": 17, "700 to 1350 nm": 5.0}, "mean_interband_ε2_from_800_to_2500_nm": 34}, "ground_state": {"method": "r²SCAN", "program": "dft", "energy_above_hull_meV_per_atom": 24, "magnetic_order": "none"}, "notes_on_the_results": {"notes": ["The free electrons' plasma energy is 3.60 eV (4.2 along a, 3.6 along b and 2.8 along c). The plasmon is given for light polarised along a, where the crystal conducts best. That polarisation's ε₁ first rises through zero at 3.47 eV, but with an ε₂ of 9.1 that is too damped to count as a plasmon. The lowest zero that is sharp, or has little loss, is the plasmon at 14.48 eV.", "For light polarised along a, the ε₂ of the transitions between bands is already over 1 at 0.3 eV, the lowest energy that is looked at, so no onset is given. A clear window, in which it stays under 1 just above the plasmon, is looked for only where the plasmon lies under 5 eV.", "At 633 nm, by axis, ε is −5.9 + 18i along a, 1.6 + 19i along b and 4.6 + 16i along c. Depending on the polarisation, it reflects 59% along a, 51% along b and 45% along c, a contrast of 14 points.", "The absorption of a small sphere of it in water has no strong, clear peak between 0.5 and 5 eV, but rises to 48 μm² per μm³ by 5 eV. The sphere's plasmon needs ε₁ near −3.5 and a small ε₂.", "From 0.62 eV to 3.47 eV, ε₁ is negative for one polarisation and positive for another, and that is the widest of several such stretches. But to count as hyperbolic it has to be larger in size than ε₂ in both, and no such range is 0.05 eV wide. Within that stretch it comes nearest at 1.31 eV, where ε is −11 + 28i along a, 9.9 + 26i along b and 6.1 + 23i along c."]}, "run_times": {"this_property": ["r²SCAN single point with independent-particle optics (10 atoms, 432 k-points, 216-point k-mesh for the optics, 192 bands, k·p interpolation between the k-points): 3.2 min on 4 vCPUs (Intel Xeon)."]}}